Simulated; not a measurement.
{"formula": "ScCu4Ga2", "space_group": "R-3m", "property": "plasma frequency and Fermi velocity", "method": {"name": "r²SCAN", "program": "The DFT code and BoltzTraP2 26.3.1", "known_error": "In our tests on 28 metals, its plasma frequencies missed the measured ones by 13% in the median and were mostly too high, most of all in the magnets Fe and FeSn, at 1.7 and 2.6 times the measured."}, "notes": ["BoltzTraP2 interpolated the bands from 598 irreducible k-points. The sums over the Fermi surface are at 300 K, without spin–orbit coupling. The plasma frequency is Drude's, unscreened. All electrons are taken to have one mean free path λ, which isn't calculated. Correlations that make electrons heavier are left out."], "structure": {"cell": {"a": 4.079, "c": 20.987}, "sites": [["Sc", "3a", 0, 0, 0], ["Cu", "6c", 0, 0, 0.1395], ["Cu", "6c", 0, 0, 0.438], ["Ga", "6c", 0, 0, 0.257]], "relaxed_in": "r²SCAN", "starting_structure": "a calculated one from the Alexandria database"}, "values": {"plasma_frequency_eV": 5.37, "rms_fermi_velocity_1e5_m_per_s": 5.59, "resistivity_times_mean_free_path_1e-16_ohm_m2": 10.5, "lowest_plasma_frequency_eV": 4.45, "highest_plasma_frequency_eV": 5.78, "resistivity_times_mean_free_path_along_best_axis_1e-16_ohm_m2": 9.4, "resistivity_times_mean_free_path_along_worst_axis_1e-16_ohm_m2": 13.5}, "ground_state": {"method": "r²SCAN", "program": "dft", "energy_above_hull_meV_per_atom": 74, "magnetic_order": "none"}, "notes_on_the_results": {"notes": ["The plasma frequency is 5.78 eV in the ab plane and 4.45 along c, with a root mean square of 5.37. On their own k-mesh, these sums have 0.51 states per eV and atom at the Fermi level.", "The resistivity times λ is 9.40 × 10⁻¹⁶ Ω m² in the ab plane and 13.5 along c, with a harmonic mean of 10.5."]}, "run_times": {"this_property": ["r²SCAN single point with band energies, 2 runs (7 atoms, 500 k-points): 13 s (bands at 98 k-points) and 14 s (bands at 213 k-points) on 4 vCPUs (AMD EPYC).", "r²SCAN single point with band energies, 3 runs (7 atoms, 500 k-points): from 9 s to 10 s (both of those: bands at 320 k-points) on 16 vCPUs (AMD EPYC), summing to 29 s.", "BoltzTraP2, band interpolation and Boltzmann transport, 3 runs (7 atoms, 6 bands): from 8 s (98 irreducible k-points) to 13 s (598 irreducible k-points) on 4 vCPUs (AMD EPYC), summing to 32 s.", "Together these used 12 vCPU-minutes."]}}